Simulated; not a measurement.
{"property": "formation energy and charge levels of a defect in a 2D semiconductor or insulator", "host": "monolayer WSe₂ (2H) under 4% biaxial tension", "formula": "WSe2", "defect": "Sb on a site of Se", "symbol": "Sb_Se", "series": ["Atoms on a site of Se, in monolayer WSe₂ under 4% biaxial tension, with what is put in changing", "Sb_Se in monolayer WSe₂, with the biaxial strain changing"], "method": "Plane-wave PAW DFT in our DFT code, on a free-standing monolayer that repeats only in its plane, with no symmetry and no vibrations. r²SCAN+rVV10 made 61 rough relaxations in a cell of 48 sites at one k-point, from different sites, remade bonds, random moves and net spins, and from the lowest neutral shapes among 120 relaxations in a learned potential. The search had no starts from the learned potential PET-MAD. In 3,051 other cases its starts gave a neutral form over 0.1 eV (4% of a typical gap) below the other first starts' in 1.0%, and such a form of another defect in 2.4%. That test covered only neutral states. r²SCAN+rVV10 relaxed the lowest few at each charge in the main cell of 108 sites at Γ, and HSE06, which has no dispersion here, relaxed the lowest few of those, and each charge's shape at the next. r²SCAN+rVV10 also tried HSE06's lowest. rev-vdW-DF2 relaxed only r²SCAN+rVV10's lowest, or failing that HSE06's. Each of these three functionals has its own lattice, which is strained and held. Forces were brought under 0.025 eV/Å. The charges from −2 to +2 were tried. The screened hybrid is a single point on HSE06's structure. It is r²SCAN with a share of exact exchange that follows the sheet's calculated screening, from 6% at short range to 100% at long range. Spin–orbit coupling is only in the values that name it, which are single points with any moment along the normal. Each listed charge's lowest state in the main cell was tested by our DFT code's search for lower electronic states. A charged cell is corrected to a lone defect by our own form of the dielectric-slab correction (after Komsa and others, Phys. Rev. X 4, 031044), with r²SCAN+rVV10's static polarisabilities and the far atoms' potentials.", "lab_check_and_known_error": "This kind missed its lab check for levels, sites and ionisation energies, and passed it for the type of doping. The levels were measured by tunnelling in Mo and W dichalcogenides on substrates, while these sheets are free, and are themselves uncertain by 0.1 to 0.35 eV. With spin–orbit shifts added, HSE06's one-electron levels missed 21 measured depths by 0.30 eV on average (14% of the gap, against a mark of 10%), mostly by being shallower, and ordered 87% of clearly different pairs rightly. Its charge transition levels missed 12 by 0.29 eV (15%), the screened hybrid's by 0.27 (14%), and both ordered only 55% rightly. HSE06 had the measured type of doping in 24 of 26 cases, and the site, shape or spin in 10 of 14, some of them measured on thicker crystals, and two hosts' ionisation energies missed by 3% on average. Before doubtful measurements were set aside those were 25 of 29, 10 of 15 and, for three hosts, 6%. No formation energy was checked against a measurement. In r²SCAN+rVV10, and mostly in Mo and W dichalcogenides, a cell about twice as large moved formation energies and levels by 0.02 eV on average (under 1% of the mean energy or gap), though a shallow carrier's can move by 0.2. In that functional VASP repeated 49 formation energies to 0.02 eV on average (0.7% of their mean size), and 99 levels to under 0.01 eV (0.3% of the gap). In 59 cases from across this kind, a search with three times the starts found an HSE06 state that was over 0.1 eV lower (4% of a typical gap) at 10 of 195 charges, by up to 0.85 eV, though at none in a Mo or W dichalcogenide.", "definitions": "A defect counts as named while its guests stay near their sites and no other atom leaves its own by most of a bond. Other defects of the same atoms, such as swaps, weren't searched in full. Charge transition levels are thermodynamic, between the lowest shapes and spins found at each charge, and include the weakly screened energy of charging a sheet in vacuum. Of the band gaps, only the screened hybrid's and G₀W₀'s have that energy too, so a level just beyond another method's edge (a negative depth) can be inside a free sheet's gap. The screened hybrid's depths can be a few tenths of an eV too large, as its gap is mostly wider than G₀W₀'s and lacks spin–orbit coupling. A substrate or a dielectric would narrow the gap, and make donors and acceptors shallower. A carrier spreads over the cell if its mean weight on the outer half of the atoms is over 60% of that on all. A charge that is only such a carrier isn't counted, and a method that doesn't hold a charge has no value for its levels. A defect that is positive at mid-gap acts as a donor, and one that is negative as an acceptor, while a neutral one may still be a deep trap. There two charges are given where a level lies within 0.1 eV, and a neutral defect's spread carrier counts as given up. The screening length is 2π times the in-plane polarisability. One-electron levels are Kohn–Sham eigenvalues above that method's valence band, aligned by the far atoms with no charge correction. They're among the ten bands on either side of the last filled one, less those that spread over the cell. Without spin or spin–orbit coupling each holds two electrons. HSE06's solid reservoirs have r²SCAN+rVV10's cells, which are scaled to its own minimum unless they hold layers, chains or molecules. In a limit that is rich in one of the host's elements, the monolayer sets the other's, and no further compound is considered. A method in which the monolayer is unstable against its elements has no such limits. Heights count from the bent sheet, and nearest atoms are in Å from the defect's middle, with z along the normal. Moments are Hirshfeld's. A small v is a vacancy.", "notes": ["At the charge +2, r²SCAN+rVV10 didn't hold a further hole at the defect.", "At the charge +1, HSE06 didn't hold a further hole at the defect.", "At the charge -2, r²SCAN+rVV10 didn't hold a further electron at the defect."], "host_values": {"lattice_constants_Å": {"HSE06": [3.419], "r²SCAN+rVV10": [3.431], "rev-vdW-DF2": [3.437]}, "bonds_in_HSE06_Å": {"W–Se": [2.55]}, "band_gap_eV": {"HSE06": 1.49, "screened hybrid": 1.95, "r²SCAN+rVV10": 1.12, "rev-vdW-DF2": 1.09, "r²SCAN+rVV10 with spin–orbit coupling": 0.96}, "valence_band_from_the_vacuum_eV": {"HSE06": -5.59, "screened hybrid": -5.85, "r²SCAN+rVV10": -5.4, "rev-vdW-DF2": -5.42, "r²SCAN+rVV10 with spin–orbit coupling": -5.26}, "static_screening_length_in_r²SCAN+rVV10_Å": 47.7, "formation_energy_eV_per_formula_unit": {"HSE06": -1.8, "r²SCAN+rVV10": -1.48, "rev-vdW-DF2": -1.35}}, "formation_energy_when_neutral_eV": {"caution": "Some of these results are doubtful; see the notes after them.", "from solid Sb (R-3m) and solid Se (P3_121)": {"HSE06": 2.32, "r²SCAN+rVV10": 2.2, "rev-vdW-DF2": 2.09}, "on the two limits": "They are lower bounds, since a guest's own compounds with the host's elements may form first, which can raise them by several eV.", "W-rich, with Sb from solid Sb (R-3m)": {"HSE06": 1.42, "r²SCAN+rVV10": 1.46, "rev-vdW-DF2": 1.41}, "Se-rich, with Sb from solid Sb (R-3m)": {"HSE06": 2.32, "r²SCAN+rVV10": 2.2, "rev-vdW-DF2": 2.09}, "notes_on_the_results": {"caution": ["In r²SCAN+rVV10 and rev-vdW-DF2 a carrier spreads over the cell, unlike in HSE06."]}}, "charge_with_the_Fermi_level_at_mid_gap": {"HSE06": "-1", "screened hybrid": "-1", "r²SCAN+rVV10": "-1", "rev-vdW-DF2": "-1"}, "charges_stable_within_the_gap": {"HSE06": [0, -1], "screened hybrid": [0, -1]}, "charge_transition_levels": [{"transition": "(0/-1)", "caution": "Some of these results are doubtful; see the notes after them.", "from_the_vacuum_eV": {"HSE06": -5.11, "screened hybrid": -5.1, "r²SCAN+rVV10": -5.01, "rev-vdW-DF2": -5.04, "r²SCAN+rVV10 with spin–orbit coupling": -4.86}, "above_the_valence_band_eV": {"HSE06": 0.48, "screened hybrid": 0.75, "r²SCAN+rVV10": 0.39, "rev-vdW-DF2": 0.38, "r²SCAN+rVV10 with spin–orbit coupling": 0.4}, "below_the_conduction_band_eV": {"HSE06": 1.01, "screened hybrid": 1.21, "r²SCAN+rVV10": 0.72, "rev-vdW-DF2": 0.71, "r²SCAN+rVV10 with spin–orbit coupling": 0.56}, "notes_on_the_results": {"caution": ["In r²SCAN+rVV10, rev-vdW-DF2 and r²SCAN+rVV10 with spin–orbit coupling a carrier spreads over the cell, unlike in HSE06."]}}], "agreement_of_the_methods": "HSE06, r²SCAN+rVV10 and rev-vdW-DF2 agree on the sign of the formation energy from the elements, and span 0.23 eV, or 10% of the largest. HSE06, screened hybrid, r²SCAN+rVV10 and rev-vdW-DF2 agree on its charge at mid-gap. From the vacuum, the 4 functionals' (0/-1) levels span 0.10 eV, or 7% of HSE06's gap.", "states": [{"charge": 0, "method": "HSE06", "net_spin_μB": 1, "structure": "One Sb lies 0.29 Å outwards from a site of Se, with 3 W at 2.77 Å.", "largest_moments_μB": ["W 0.24", "W 0.18", "W 0.17", "W 0.08"], "Bader_charges_e": ["Sb -0.03"], "one_electron_levels_in_the_gap_eV": {"HSE06": ["0.33: down, empty, 66% on W, 27% on Se, 7% on Sb"], "r²SCAN+rVV10 with spin–orbit coupling": []}, "nearest_atoms": ["Sb 0.00 0.00 1.93", "W 0.00 -2.00 0.01", "W 1.78 0.96 0.02", "W -1.78 0.96 0.02", "Se 0.00 0.00 -1.54", "Se -1.72 2.96 1.62", "Se 1.72 2.96 1.62", "Se 1.72 -2.98 1.63", "Se -1.72 -2.98 1.63", "Se -3.46 -0.02 1.64", "Se 3.46 -0.02 1.64"]}, {"charge": -1, "method": "HSE06", "net_spin_μB": 0, "structure": "One Sb lies 0.28 Å outwards from a site of Se, with 3 W at 2.77 Å.", "Bader_charges_e": ["Sb -0.07"], "one_electron_levels_in_the_gap_eV": {"HSE06": [], "r²SCAN+rVV10 with spin–orbit coupling": []}, "charge_correction_eV": 0.7, "nearest_atoms": ["Sb 0.00 0.00 1.92", "W 0.00 -2.01 0.02", "W -1.74 1.01 0.02", "W 1.74 1.01 0.02", "Se 0.00 0.00 -1.55", "Se 1.72 -2.97 1.63", "Se -3.44 0.00 1.63", "Se -1.72 -2.97 1.63", "Se -1.72 2.98 1.63", "Se 3.44 0.00 1.63", "Se 1.72 2.98 1.63"]}], "run_times": ["r²SCAN+rVV10 single point in our DFT code (48 atoms): 34 s on 4 vCPUs (Intel Xeon).", "r²SCAN+rVV10 rough relaxations of the search, up to eight in turn, in our DFT code, 15 runs (48 atoms): 89 to 1,897 s each on 4 vCPUs (AMD EPYC 9755).", "relaxations with a learned potential, and not DFT (48 atoms): 4 s on one shared H100.", "r²SCAN+rVV10 single point in our DFT code, 4 runs (108 atoms): 76 to 173 s each on 16 vCPUs (AMD EPYC 9755, Intel Xeon, Intel Xeon 6975P-C).", "r²SCAN+rVV10 relaxation in our DFT code, 7 runs (108 atoms): 85 to 367 s each on 16 vCPUs (AMD EPYC 9755, Intel Xeon 6975P-C).", "HSE06 single point in our DFT code (108 atoms): 291 s on 16 vCPUs (AMD EPYC 9755).", "HSE06 relaxation in our DFT code, 3 runs (108 atoms): 13 to 38 s each on one H100.", "HSE06 search for a lower electronic state in our DFT code, 2 runs (108 atoms): 54 to 56 s each on one H100.", "r²SCAN+rVV10 search for a lower electronic state in our DFT code, 2 runs (108 atoms): 369 to 648 s each on 16 vCPUs (AMD EPYC 9755, Intel Xeon 6975P-C).", "screened hybrid single point in our DFT code (108 atoms): 25 s on one H100.", "screened hybrid single point with a search for a lower electronic state in our DFT code, 2 runs (108 atoms): 47 to 149 s each on one H100.", "rev-vdW-DF2 single point in our DFT code (108 atoms): 64 s on 16 vCPUs (Intel Xeon).", "rev-vdW-DF2 relaxation with a search for a lower electronic state in our DFT code, 2 runs (108 atoms): 142 to 315 s each on 16 vCPUs (AMD EPYC 9755, Intel Xeon 6975P-C).", "r²SCAN+rVV10 spin–orbit single point in our DFT code (108 atoms): 15 s on one H100.", "r²SCAN+rVV10 spin–orbit single point with a search for a lower electronic state in our DFT code, 2 runs (108 atoms): 21 to 53 s each on one H100."]}